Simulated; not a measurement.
{"formula": "ZnS", "space_group": "P6_3mc", "property": "thermal expansion", "method": {"name": "the quasi-harmonic approximation to first order (Grüneisen's relation), by finite displacements in r²SCAN", "program": "The DFT code for the forces and stresses, with our own scripts for the phonons and their sums", "known_error": "In our test of r²SCAN on 31 insulators without moments, mostly simple and all bonded in three dimensions, the mean coefficient near 300 K was typically 9% from the measured one, and nine in ten were within 20%, while the seven whose axes were compared, all uniaxial, were typically 1 × 10⁻⁶/K off along an axis and 4 at worst, which a crystal that expands more may exceed."}, "notes": ["The phonons are frozen waves at 4 special wavevectors, in supercells of up to 48 atoms, with the crystal pulled and pushed by up to 0.8%.", "The modes and the stiffness are kept as at 0 K, so above 300 K a real crystal's coefficient usually rises further than these do.", "The full quasi-harmonic approximation, which lets the crystal soften as it swells and here, as a simplification, takes each frequency as a straight line in the strain, tends to overshoot in insulators.", "The listed modes are at the volume of 0 K, and their Grüneisen parameters are for pressure from all sides. A single mode's is less sure than a group's, above all at a low frequency.", "Left out are defects, melting and other changes of phase, and any anharmonicity beyond the modes' shift with strain.", "A mean coefficient is over the directions, and at one temperature unless a range is named. The bulk moduli are Reuss's bound. Those at 0 and 300 K are the static lattice's at those temperatures' volumes, so they have only the softening that comes from swelling. The modes are grouped by frequency, and their Grüneisen parameters are weighted by heat capacity. Those, the thermal pressures and any compliances are at the volume of 0 K with zero-point motion, and the mean coefficient is the thermal pressure over three times the modulus there.", "Wavevectors q are in the reciprocal axes of the conventional cell.", "The remaining notes are on the crystal's structure and ground state.", "The gap in r²SCAN is typically 20 to 30% too narrow, by our tests."], "values": {"mean_linear_expansion_at_300_K_1e-6_per_K": 7.1, "expansion_by_axis_at_300_K_1e-6_per_K": {"a": 7.2, "b": 7.2, "c": 7.0}, "thermal_pressure_by_axis_at_300_K_MPa_per_K": {"a": 1.6, "b": 1.6, "c": 1.6}, "compliances_at_0_K_per_TPa": {"S11 + S12": 6.26, "S13": -1.89, "S33": 8.01}, "mean_linear_expansion_by_temperature_1e-6_per_K": {"100 K": 2.3, "200 K": 5.9, "300 K": 7.1, "400 K": 7.6, "500 K": 7.9, "700 K": 8.1, "1000 K": 8.3, "1300 K": 8.3}, "mean_linear_expansion_from_300_to_1000_K_1e-6_per_K": 8.0, "fully_quasi_harmonic_expansion_at_300_K_1e-6_per_K": 7.3, "mean_gruneisen_parameter_at_300_K": 0.86, "mean_frequency_by_third_of_the_modes_cm-1": {"lowest": 89, "middle": 231, "highest": 318}, "gruneisen_parameter_by_third_of_the_modes": {"lowest": -0.2, "middle": 1.4, "highest": 1.5}, "part_of_mean_expansion_by_third_of_the_modes_1e-6_per_K": {"lowest": -0.5, "middle": 3.9, "highest": 3.7}, "thermal_pressure_at_300_K_MPa_per_K": 1.6, "zero_point_swelling_percent_of_volume": 0.53, "volume_at_300_K_Å3_per_atom": 19.74, "density_at_300_K_g_per_cm3": 4.1, "static_bulk_modulus_GPa": 78, "bulk_modulus_at_0_K_GPa": 77, "bulk_modulus_at_300_K_GPa": 76, "heat_capacity_at_constant_pressure_at_300_K_J_per_K_mol_atoms": 22.7, "specific_heat_at_300_K_J_per_g_K": 0.465, "calculated_wavevectors": [{"at": "A", "percent_of_zone": 6.2, "modes_as_cm-1_and_gruneisen_parameter": [[24, -0.3], [24, -0.3], [24, -0.3], [24, -0.3], [52, 1.2], [52, 1.2], [58, -0.6], [58, -0.6], [58, -0.6], [58, -0.6], [71, -0.9], [71, -0.9], [71, -0.9], [71, -0.9], [141, 1.1], [141, 1.1], [189, 0.92], [189, 0.92], [272, 1.78], [272, 1.78], [272, 1.78], [272, 1.78], [277, 1.82], [277, 1.82], [277, 1.82], [277, 1.82], [284, 1.83], [284, 1.83], [284, 1.83], [284, 1.83], [336, 1.32], [336, 1.32], [338, 1.2], [338, 1.2], [340, 1.1], [340, 1.1]]}, {"at": "q = (1/4, 0, 1/2)", "percent_of_zone": 37.5, "modes_as_cm-1_and_gruneisen_parameter": [[62, -0.5], [62, -0.5], [66, -0.2], [66, -0.2], [79, -0.4], [79, -0.4], [87, -0.5], [87, -0.5], [92, 0.1], [92, 0.1], [114, 0.4], [114, 0.4], [134, 1.1], [134, 1.1], [162, 1.1], [162, 1.1], [184, 1.14], [184, 1.14], [280, 1.81], [280, 1.81], [281, 1.82], [281, 1.82], [287, 1.8], [287, 1.8], [294, 1.79], [294, 1.79], [296, 1.72], [296, 1.72], [305, 1.46], [305, 1.46], [333, 1.31], [333, 1.31], [335, 1.35], [335, 1.35], [337, 1.19], [337, 1.19]]}, {"at": "L", "percent_of_zone": 18.8, "modes_as_cm-1_and_gruneisen_parameter": [[75, -0.9], [75, -0.9], [82, -0.6], [82, -0.6], [88, -0.6], [88, -0.6], [93, -0.6], [93, -0.6], [102, 0.1], [102, 0.1], [107, 0.2], [107, 0.2], [188, 0.95], [188, 0.95], [191, 1.1], [191, 1.1], [206, 1.07], [206, 1.07], [287, 1.82], [287, 1.82], [291, 1.77], [291, 1.77], [296, 1.79], [296, 1.79], [303, 1.59], [303, 1.59], [304, 1.76], [304, 1.76], [308, 1.58], [308, 1.58], [326, 1.34], [326, 1.34], [332, 1.42], [332, 1.42], [336, 1.41], [336, 1.41]]}, {"at": "q = (1/4, 1/4, 1/2)", "percent_of_zone": 37.5, "modes_as_cm-1_and_gruneisen_parameter": [[84, -0.3], [84, -0.3], [88, -0.5], [88, -0.5], [102, 0.1], [102, 0.1], [107, 0.3], [107, 0.3], [111, 0.3], [111, 0.3], [118, 0.2], [118, 0.2], [172, 1.09], [172, 1.09], [187, 1.1], [187, 1.1], [190, 1.18], [190, 1.18], [289, 1.8], [289, 1.8], [295, 1.76], [295, 1.76], [301, 1.47], [301, 1.47], [303, 1.53], [303, 1.53], [304, 1.61], [304, 1.61], [312, 1.6], [312, 1.6], [329, 1.48], [329, 1.48], [333, 1.48], [333, 1.48], [335, 1.42], [335, 1.42]]}]}, "measured": ["Measured on ZnS (phase not stated): Grüneisen parameter 0.63 (298 K).", "Measured on ZnS (zincblende, F-43m): Grüneisen parameter -0.14 (low-temperature limit, from thermal expansion).", "Measured on ZnS (phase not stated): Grüneisen parameter 0.76 (298 K).", "Measured on ZnS (cubic, F-43m): bulk modulus 78 GPa (polycrystal, 293 K, isotropic average from single-crystal data).", "Measured on ZnS (phase not stated): bulk modulus 76.3 GPa.", "Measured on ZnS (zincblende, F-43m): bulk modulus 77 GPa (low-temperature limit).", "Measured: density 4.099 g/cm³ (6H).", "Measured on ZnS (phase not stated): heat capacity 45.2 J/(mol K) (298 K).", "Measured on ZnS (phase not stated): heat capacity 45.8 J/(mol K).", "Measured on ZnS (phase not stated): heat capacity 11 cal/(mol K).", "Measured on ZnS (phase not stated): linear thermal expansion coefficient 6.6 10⁻⁶/K (Kodak Irtran 2).", "Measured on ZnS (hexagonal, P63mc): linear thermal expansion coefficient 6.5 10⁻⁶/K (in the basal plane).", "Measured on ZnS (hexagonal, P63mc): linear thermal expansion coefficient 4.6 10⁻⁶/K (along c).", "Measured on ZnS (phase not stated): linear thermal expansion coefficient 6.5 10⁻⁶/K.", "Measured on ZnS (wurtzite, P63mc): linear thermal expansion coefficient 4.4 10⁻⁶/K (along c, 298 K).", "Measured on ZnS (phase not stated): linear thermal expansion coefficient 6.8 10⁻⁶/K (grade ZnS(s)).", "Measured on ZnS (16-layer polytype, P63mc): volume 19.78 Å³/atom (diffraction).", "Measured on ZnS (8-layer polytype, P63mc): volume 19.71 Å³/atom (diffraction)."], "structure": {"cell": {"a": 3.81, "c": 18.689}, "sites": [["Zn", "2a", 0, 0, 0], ["Zn", "2b", "1/3", "2/3", 0.1668], ["Zn", "2b", "1/3", "2/3", 0.8332], ["S", "2a", 0, 0, 0.1251], ["S", "2b", "1/3", "2/3", 0.2916], ["S", "2b", "1/3", "2/3", 0.9581]], "relaxed_in": "r²SCAN", "starting_structure": "a calculated one from the Materials Project"}, "ground_state": {"method": "r²SCAN", "program": "dft", "energy_above_hull_meV_per_atom": 0, "magnetic_order": "none"}, "notes_on_the_results": {"notes": ["As a check, a set that samples the zone more coarsely (2 special wavevectors, in supercells of up to 48 atoms) gives a mean coefficient of 7.4 × 10⁻⁶/K and a mean Grüneisen parameter of 0.90. Along an axis the two sets' coefficients differ by up to 0.4 × 10⁻⁶/K. Both sets were chosen by the learned potentials PET-OMAD and PET-MAD, which give 6.1 and 6.9 × 10⁻⁶/K for the mean coefficient, on structures that the potentials relaxed and DFT didn't.", "In the coarser set of wavevectors, the Grüneisen parameters of the groups of modes differ by up to 0.08, and their mean frequencies by up to 4%.", "Modes with a negative Grüneisen parameter cancel 10% of what the rest adds to the mean coefficient. In the coarser set that share is 7%.", "In DFT the crystal has no imaginary mode at the wavevectors that were calculated for these numbers, near the volume that zero-point motion gives it. It is stable throughout the zone in the learned potentials PET-OMAD, PET-MAD and PET-OMat, on structures that the potentials relaxed and DFT didn't.", "A separate calculation of its harmonic spectrum, by frozen waves, found no imaginary mode at its own wavevectors."]}, "run_times": {"this_property": ["The learned potential PET-OMAD, relaxation, and quasi-harmonic phonons in supercells (12-atom unit cell): 77 s on 4 vCPUs (AMD EPYC).", "The learned potential PET-MAD, relaxation, and quasi-harmonic phonons in supercells (12-atom unit cell): 2.1 min on 4 vCPUs (AMD EPYC).", "The learned potential PET-OMat, relaxation, and quasi-harmonic phonons in supercells (12-atom unit cell): 68 s on 4 vCPUs (Intel Xeon).", "r²SCAN single point, 20 runs (12 atoms, 128 k-points): 14 to 20 s each on 4 vCPUs (AMD EPYC), summing to 5.5 min.", "r²SCAN single point, 156 runs: from 10 s (24 atoms, 40 k-points) to 59 s (48 atoms, 20 k-points) on 16 vCPUs, summing to 62 min.", "Together these used 17 vCPU-hours."]}}